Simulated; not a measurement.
{"formula": "Cs2U3(HPO3)4(PO4)2", "space_group": "C2/m", "property": "Bader charges", "method": {"name": "r²SCAN+U (U = 1 eV on uranium), with Bader's analysis of the density", "program": "our DFT code", "known_error": "In our tests on over 100 crystals, our DFT code's and VASP's mean charges of an element differed by 0.01 e in the median, and by about 0.3 e at most, in perchlorates, where our DFT code's match a calculation with all the electrons."}, "notes": ["Sites are numbered by element in the order of the structure's list, and are given only where an element's atoms differ by 0.05 e or more.", "A Bader charge is not an oxidation state: in a salt it's usually smaller, and in an alloy it also counts how the atoms share the space.", "Our own script averages the atoms' charges, and gives any maximum of the density on a bond between two like atoms of a non-metal or metalloid to those atoms.", "The values leave out spin–orbit coupling.", "The remaining notes are on the crystal's structure and ground state.", "The ground state's moments on uranium are the spins alone, without the orbital moments that spin–orbit coupling brings. The real moments on uranium, and their order, may be quite different, or they may vanish.", "In our tests on UO₂, CeO₂ and CeF₃, the gap in r²SCAN+U was about 1 to 3 eV too narrow (against the measured gaps in Chen and Kaltsoyannis, J. Phys. Chem. C 126, 11426, 2022; Lukens et al., Chemical Science, 2023; and Itoh et al., Journal of Luminescence, 2009).", "With spin–orbit coupling a gap in r²SCAN+U is usually too narrow, so it needn't be nearer the real one than the gap without.", "r²SCAN+U can choose the wrong magnetic order, or give one to a crystal that really has none."], "caution": "The crystal's structure or ground state is in some doubt; see the notes after the results.", "structure": {"cell": {"a": 25.889, "b": 5.639, "c": 7.663, "beta": 99.49}, "sites": [["Cs", "4i", 0.1697, 0, 0.079], ["U", "2a", 0, 0, 0], ["U", "4i", 0.3206, 0, 0.4257], ["H", "4i", 0.0561, 0, 0.5854], ["H", "4i", 0.4632, 0, 0.345], ["P", "4i", 0.0853, 0, 0.4467], ["P", "4i", 0.2438, 0, 0.6875], ["P", "4i", 0.4314, 0, 0.178], ["O", "4i", 0.0453, 0, 0.2752], ["O", "4i", 0.2296, 0, 0.4837], ["O", "4i", 0.3038, 0, 0.7267], ["O", "4i", 0.3747, 0, 0.2021], ["O", "8j", 0.0541, 0.2762, 0.9174], ["O", "8j", 0.1181, 0.2247, 0.4622], ["O", "8j", 0.2201, 0.2213, 0.7636]], "relaxed_in": "r²SCAN+U (U = 1 eV on uranium)", "starting_structure": "a measured one from the Crystallography Open Database"}, "values": {"mean_charges_e": {"Cs": 0.92, "U": 2.8, "H": -0.59, "P": 3.74, "O": -1.52}, "charges_of_unlike_sites_e": {"P1": 3.69, "P2": 3.86, "P3": 3.68}, "mean_basin_volumes_Å3": {"Cs": 35.6, "U": 16.7, "H": 11.3, "P": 3.4, "O": 17.1}}, "ground_state": {"method": "r²SCAN+U", "program": "our DFT code", "energy_above_hull_meV_per_atom": 0, "magnetic_order": "ferromagnetic", "kind_of_order_is_decided_in_this_method": false}, "notes_on_the_results": {"notes": ["The basins leave out 4% of the cell, where the density is under 0.001 electrons per bohr³.", "The remaining notes are on the crystal's structure and ground state.", "The magnetic order is undecided, since the lowest states are too close to rank with confidence."]}, "run_times": {"this_property": ["Our DFT code, r²SCAN+U single point with Bader charges (35 atoms, 80 k-points, spin-polarised): 2.0 min on 16 vCPUs (AMD EPYC)."]}}